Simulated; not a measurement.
{"formula": "PdAu6In2", "space_group": "C2/m", "property": "band gap", "method": {"name": "HSE06, without phonons or spin–orbit coupling", "program": "dft", "known_error": "In our tests HSE06 closed several narrow gaps, of up to 0.3 eV, and an optical one of 0.75 eV. A zero can also be false where the real crystal has a lower symmetry."}, "structure": {"cell": {"a": 12.855, "b": 4.035, "c": 6.559, "beta": 108.39}, "sites": [["Pd", "2a", 0, 0, 0], ["Au", "4i", 0.1055, 0, 0.6656], ["Au", "4i", 0.2216, 0, 0.3342], ["Au", "4i", 0.3305, 0, 0.0006], ["In", "4i", 0.4423, 0, 0.6866]], "relaxed_in": "r²SCAN", "starting_structure": "a calculated one from the Alexandria database"}, "values": {"band_gap_eV": 0.0, "band_gap_with_spin_orbit_eV": null}, "ground_state": {"method": "r²SCAN", "program": "dft", "energy_above_hull_meV_per_atom": 15, "band_gap_eV": 0.0, "band_gap_with_spin_orbit_eV": 0.0, "magnetic_order": "none"}, "notes_on_the_results": {"notes": ["HSE06 with spin–orbit coupling wasn't run, since so plain a metal would have no gap with it either.", "The remaining notes are on the crystal's structure and ground state.", "Another structure of this formula, one from Alexandria in space group C2/m too but with its atoms arranged differently, lies 11 meV per atom below the crystal."]}, "run_times": {"this_property": ["HSE06 single point with band energies (9 atoms, 108 k-points, bands at 12 k-points): 20 s on 16 vCPUs (AMD EPYC)."]}}